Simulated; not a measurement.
{"formula": "Ta2RhAu", "space_group": "I4/mmm", "property": "electric field gradients and quadrupole couplings", "method": {"name": "r²SCAN", "program": "dft", "known_error": "These runs use's own PAW data, which differ from the ground state's."}, "notes": ["The gradients are for atoms at rest. Vzz is the tensor's principal value of largest size. A coupling is the size of eQVzz/h, for the isotope's tabulated quadrupole moment Q (Stone, IAEA, INDC(NDS)-0833, 2021).", "Spin–orbit coupling is left out, which can move the gradients at and beside Ta and Au. In our tests it moved some heavy elements' by next to nothing, and Bi's in Bi₂Se₃ by over half."], "caution": "Some of these results are doubtful; see the notes after them.", "values": {"sites": {"Ta": {"Vzz_1e21_V_per_m2": 4.77, "asymmetry": 0.0, "isotope": "181Ta", "quadrupole_coupling_size_MHz": 366, "highest_NQR_line_MHz": 78.3}, "Rh": {"Vzz_1e21_V_per_m2": -7.31, "asymmetry": 0.0}, "Au": {"Vzz_1e21_V_per_m2": -14.0, "asymmetry": 0.0, "Vzz_axis": "along c", "isotope": "197Au", "quadrupole_coupling_size_MHz": 185, "highest_NQR_line_MHz": 92.4}}}, "structure": {"cell": {"a": 3.974, "c": 8.243}, "sites": [["Ta", "4d", 0, 0.5, 0.25], ["Rh", "2a", 0, 0, 0], ["Au", "2b", 0, 0, 0.5]], "relaxed_in": "r²SCAN", "starting_structure": "a calculated one from the Alexandria database"}, "ground_state": {"method": "r²SCAN", "program": "dft", "energy_above_hull_meV_per_atom": 66, "magnetic_order": "none"}, "notes_on_the_results": {"notes": ["By Löwdin's projections in the DFT code, Au's d orbitals hold 9.41 electrons, and dxy + dx²−y² − (dxz + dyz)/2 − dz² is +0.04, with z along the axis of Vzz. These counts move charge from anions to cations, so they compare only between sites with like neighbours, and to about 0.03 electron. A positive imbalance makes Vzz more positive, but uneven p orbitals, which aren't counted, often outweigh it.", "The gradient at Au is less sure than the known error says. Those of linear gold(I) were 11 to 38% too small, and those of square-planar gold(III) up to 1.9 mm/s off, most of all where the measured one is near zero.", "At Ta and Rh, a coarser mesh of k-points may change the gradient by up to a quarter, or by 0.04 × 10²¹ V/m² where it is small."]}, "run_times": {"this_property": ["r²SCAN single point with electric field gradients (4 atoms, 16,000 k-points): 80 s on 4 vCPUs (Intel Xeon).", "r²SCAN single point with electric field gradients on a coarser k-mesh as a check (4 atoms, 6,615 k-points): 53 s on 4 vCPUs (Intel Xeon).", "r²SCAN single point (4 atoms, 3,200 k-points): 33 s on 4 vCPUs (Intel Xeon).", "Together these used 11 vCPU-minutes."]}}